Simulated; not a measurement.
{"formula": "NiPd3Pt12", "space_group": "P4/mmm", "property": "magnetocrystalline anisotropy and orbital moments", "method": {"name": "r²SCAN with spin–orbit coupling, by second variation with a local stand-in for r²SCAN's exchange–correlation kernel in the spins' response", "program": "dft", "known_error": "On 20 ferromagnetic metals in our tests, given their measured structures and orders, it had the measured easy direction for 15 and the anisotropy constant within a factor of two for 10, but another order can reverse its sign."}, "notes": ["Orbital moments are means over a site's atoms, within atomic spheres, in second variation, and positive where parallel to the atom's spin.", "With so heavy an element, second variation can be a third off a self-consistent result.", "The finest k-mesh has 5,400 points, with 136 empty bands and a smearing of 0.1 eV.", "The anisotropy is for 0 K, and includes the dipolar energy. We haven't tested the orbital moments against measurements.", "An element's sites are numbered as they come in the structure.", "The remaining notes are on the crystal's structure and ground state.", "r²SCAN can give a metal moments that are too large, or that the real one lacks, and can choose the wrong order."], "caution": "Some of these results are doubtful; see the notes after them.", "values": {"anisotropy_constant_MJ_per_m3": -0.41, "anisotropy_energy_meV_per_magnetic_atom": -0.61, "easy_plane_at_right_angles_to": "c", "direction_is_clear_of_the_k_point_error": true, "field_that_turns_it_out_of_the_plane_T": 4.7, "spin_magnetisation_T": 0.22, "orbital_moments_μB": {"spins along c": {"Ni": -0.018, "Pd1": -0.042, "Pd2": -0.036, "Pt1": 0.06, "Pt2": 0.067, "Pt3": 0.069, "Pt4": 0.05, "Pt5": 0.046}, "spins along a": {"Ni": -0.033, "Pd1": -0.048, "Pd2": -0.038, "Pt1": 0.053, "Pt2": 0.048, "Pt3": 0.049, "Pt4": 0.059, "Pt5": 0.065}}}, "structure": {"cell": {"a": 3.91, "c": 15.65}, "sites": [["Ni", "1a", 0, 0, 0], ["Pd", "1b", 0, 0, 0.5], ["Pd", "2g", 0, 0, 0.2467], ["Pt", "1c", 0.5, 0.5, 0], ["Pt", "1d", 0.5, 0.5, 0.5], ["Pt", "2h", 0.5, 0.5, 0.2468], ["Pt", "4i", 0, 0.5, 0.1192], ["Pt", "4i", 0, 0.5, 0.3738]], "relaxed_in": "r²SCAN", "starting_structure": "a calculated one from the Alexandria database"}, "ground_state": {"method": "r²SCAN", "program": "dft", "energy_above_hull_meV_per_atom": 1, "magnetic_order": "ferromagnetic"}, "notes_on_the_results": {"notes": ["Spin–orbit coupling is added to the collinear state by second variation. In r²SCAN the spin moments within atomic spheres are Ni 1.11, Pd1 0.30, Pd2 0.24, Pt1 0.21, Pt2 0.23, Pt3 0.22, Pt4 0.25, Pt5 0.24 μB.", "The spins lie in the plane at right angles to c. Along c they cost 0.61 meV per magnetic atom more, so K = −0.41 MJ/m³, to within about 0.09 from the k-points and their smearing.", "In meV per magnetic atom, the energy along a less that along c is made of −0.61 from spin–orbit coupling in second variation and +0.00 from the dipolar fields of every atom's moment (without a sample's shape). Half the change in each element's spin–orbit energy is Ni −0.09, Pd +0.16, Pt −1.15. That splits what two elements cause together equally between them, and would add up to the first part if second order were exact. Here the shares add up to −1.07, which is far from it, so they are at best a rough guide to which element causes the anisotropy.", "As a magnet it has no easy axis, and so no magnetic hardness."]}, "run_times": {"this_property": ["r²SCAN single point with force-theorem magnetic anisotropy, 3 runs (16 atoms, 200 k-points, spin-polarised): from 1.8 min to 12 min (5,400-point k-mesh for the non-self-consistent bands) on 16 vCPUs, summing to 16 min.", "pymatgen, Ewald sums of magnetic dipoles: 1 s on 4 vCPUs (AMD EPYC).", "Together these used 4.4 vCPU-hours."]}}